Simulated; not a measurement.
{"formula": "MgCO3", "space_group": "R-3c", "property": "the elastic constants, and the bulk, shear and Young's moduli", "method": {"name": "small strains, starting from the crystal as relaxed in BEEF-vdW", "program": "VASP 6.6.1", "run_in": "BEEF-vdW", "as_run": ["VASP strained the relaxed crystal, in BEEF-vdW."], "by_quantity": ["bulk modulus: BEEF-vdW, Hill's mean"], "in_general": "The cell is strained slightly along each independent direction, its atoms are relaxed, and the elastic constants are read from the stresses, in the ground state's own method and magnetic order. The moduli are Hill's means for a dense polycrystal at 0 K. They say how a perfect crystal gives at first, and nothing of when it yields or breaks. Our DFT code, VASP or ABINIT gives the forces and stresses, and our own scripts fit the constants to them. Outside our DFT code they also relax the atoms, and they correct VASP's stress for its cutoff."}, "notes": ["VASP strained the relaxed crystal, in BEEF-vdW."], "values": {"bulk_modulus_in_GPa": 100, "shear_modulus_in_GPa": 62, "Young's_modulus_in_GPa": 155}, "structure": {"cell": {"a": 4.7, "c": 15.315}, "sites": [["Mg", "6b", 0, 0, 0], ["C", "6a", 0, 0, 0.25], ["O", "18e", 0.2752, 0, 0.25]], "relaxed_in": "BEEF-vdW", "starting_structure": "a measured one from the Crystallography Open Database"}, "notes_on_the_results": {"notes": ["Elastic constants in GPa (atoms relaxed under strains of about 1%, x along a and y in the plane of a and b): C₁₁ = 235, C₁₂ = 66.5, C₁₃ = 48.0, C₃₃ = 139, C₄₄ = 48.7, C₁₄ = 14.1.", "A polycrystal, by Hill's mean: bulk modulus 100 GPa, shear modulus 62.4 GPa, Young's modulus 155 GPa, Poisson's ratio 0.24."]}, "run_times": {"this_calculation": ["The learned potential PET-OMat, finite-difference Hessian to precondition DFT's relaxation, 4 runs (10 atoms): 9 to 10 s each on 4 vCPUs (AMD EPYC), summing to 38 s.", "VASP, BEEF-vdW relaxation in a fixed cell for the elastic constants, 4 runs (10 atoms, 200 k-points, 3 steps): 2.2 to 4.0 min each on 16 vCPUs (AMD EPYC), summing to 11 min.", "Together these used 3.1 vCPU-hours."]}}